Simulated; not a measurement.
{"formula": "Pd2AuSn4", "space_group": "R-3m", "property": "plasma frequency and Fermi velocity", "method": {"name": "r²SCAN", "program": "The DFT code and BoltzTraP2 26.3.1", "known_error": "In our tests on 28 metals, its plasma frequencies missed the measured ones by 13% in the median and were mostly too high, most of all in the magnets Fe and FeSn, at 1.7 and 2.6 times the measured."}, "notes": ["BoltzTraP2 interpolated the bands from 438 irreducible k-points. The sums over the Fermi surface are at 300 K, without spin–orbit coupling. The plasma frequency is Drude's, unscreened. All electrons are taken to have one mean free path λ, which isn't calculated. Correlations that make electrons heavier are left out."], "structure": {"cell": {"a": 4.364, "c": 27.99}, "sites": [["Pd", "6c", 0, 0, 0.0994], ["Au", "3a", 0, 0, 0], ["Sn", "6c", 0, 0, 0.1993], ["Sn", "6c", 0, 0, 0.3848]], "relaxed_in": "r²SCAN", "starting_structure": "a calculated one from the Alexandria database"}, "values": {"plasma_frequency_eV": 6.05, "rms_fermi_velocity_1e5_m_per_s": 9.41, "resistivity_times_mean_free_path_1e-16_ohm_m2": 13.4, "lowest_plasma_frequency_eV": 5.05, "highest_plasma_frequency_eV": 6.49, "resistivity_times_mean_free_path_along_best_axis_1e-16_ohm_m2": 11.8, "resistivity_times_mean_free_path_along_worst_axis_1e-16_ohm_m2": 18.8}, "ground_state": {"method": "r²SCAN", "program": "dft", "energy_above_hull_meV_per_atom": 0, "magnetic_order": "none"}, "notes_on_the_results": {"notes": ["The plasma frequency is 6.49 eV in the ab plane and 5.05 along c, with a root mean square of 6.05. On their own k-mesh, these sums have 0.35 states per eV and atom at the Fermi level.", "The resistivity times λ is 11.8 × 10⁻¹⁶ Ω m² in the ab plane and 18.8 along c, with a harmonic mean of 13.4."]}, "run_times": {"this_property": ["r²SCAN single point with band energies, 2 runs (7 atoms, 392 k-points): 16 s (bands at 66 k-points) and 20 s (bands at 144 k-points) on 4 vCPUs (AMD EPYC).", "r²SCAN single point with band energies, 3 runs (7 atoms, 392 k-points): from 10 s (bands at 438 k-points) to 18 s (bands at 320 k-points) on 16 vCPUs (AMD EPYC), summing to 44 s.", "BoltzTraP2, band interpolation and Boltzmann transport, 3 runs (7 atoms, 7 bands): from 14 s (66 irreducible k-points) to 16 s (438 irreducible k-points) on 4 vCPUs (Intel Xeon), summing to 44 s.", "Together these used 17 vCPU-minutes."]}}